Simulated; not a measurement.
{"formula": "Sc2TeSe2", "space_group": "Immm", "property": "point defect", "of": {"defect": "Pr on Sc's site"}, "method": {"name": "r²SCAN+rVV10 supercell at one k-point, searched from several starting structures in PBEsol, corrected for its size, and set against HSE06's band edges, with the 4f electrons of Pr held in the core, as many as Pr³⁺ has", "program": "VASP 6.6.1, with our DFT code for the band edges and the permittivity, and pydefect 0.10.1 for the correction", "known_error": "This sort of defect wasn't checked systematically, but donors' levels deeper than 0.1 eV were 0.4 eV from measured ones on average, and anion vacancies' 0.6 eV; any level at which the 4f shell of Pr gains or loses an electron is missing, and so is any charge that needs one; formation energies were 0.5 eV off for Schottky and Frenkel pairs, nearly all in halides, and a like calculation of neutral oxygen vacancies was 0.8 eV off."}, "notes": ["Charges from +2 to −2 were calculated, in a supercell of 50 atoms whose images lie 11.4 Å apart. There, at one mean-value k-point, away from Γ, VASP relaxed 15 defect structures with PBEsol, and then, with r²SCAN+rVV10, the best at each charge that the defect held. A relaxation stops, often at its first step in the second functional, once it is predicted to gain under 4 meV more in the first or 8 meV in the second, and that gain is counted. One that runs out of steps may have up to 50 meV left. The size correction (after Kumagai and Oba) uses a static permittivity of 17 to 25 by axis.", "The 4f electrons of Pr are held in the core, so any band edge, level or trapping that they would bring is left out.", "An electron that might trap itself beside it wasn't sought. Only the nearest neighbours are listed, so longer bonds may be left out.", "The remaining notes are on the crystal's structure and ground state.", "Without spin–orbit coupling, a narrow gap in r²SCAN+rVV10 of a compound of Sb, Te, Hg or Tl can be too wide as well as too narrow.", "With spin–orbit coupling a gap in r²SCAN+rVV10 is usually too narrow, so it needn't be nearer the real one than the gap without."], "caution": "Some of these results are doubtful; see the notes after them.", "structure": {"cell": {"a": 3.96, "b": 5.354, "c": 12.522}, "sites": [["Sc", "4i", 0, 0, 0.1687], ["Te", "2b", 0, 0.5, 0.5], ["Se", "4j", 0.5, 0, 0.3142]], "relaxed_in": "r²SCAN+rVV10", "starting_structure": "a calculated one, made by putting other elements into a structure from the Materials Project or the Crystallography Open Database and relaxing it with the learned potential PET-OMat"}, "values": {"host_band_gap_eV": 1.34, "stable_charges": [0], "transition_levels": [], "formation_energy_with_fermi_level_at_valence_band_top_eV": {"0": 0.83}, "formation_energy_with_fermi_level_in_mid_gap_eV": 0.83, "growth_for_these_energies": {"favours_the_defect": "most", "chemical_potentials_from_elements_at_0_K_eV": {"Pr": -2.88, "Sc": -2.06}, "in_equilibrium_with": ["the phases into which the crystal would decompose, in its place", "solid Sc₂Te₃ from the Materials Project", "solid PrScTe₃ from OQMD"]}}, "ground_state": {"method": "r²SCAN+rVV10", "program": "our DFT code", "energy_above_hull_meV_per_atom": 33, "magnetic_order": "none"}, "notes_on_the_results": {"notes": ["Aligned by the mean electrostatic potential, HSE06's valence-band top lies 0.16 eV below r²SCAN+rVV10's, and its conduction-band bottom 0.26 eV above r²SCAN+rVV10's, whose gap is 0.91 eV with the supercell's settings. These values leave out spin–orbit coupling, which narrows the ground state's gap by 0.15 eV. Unless it is said below, a deep level stays put while those edges move, so its depth changes by that edge's shift.", "The defect is neutral at every Fermi level, with no level in the gap.", "At a charge of 0, it has 4 Se at 2.83 to 2.92 Å and 2 Te at 3.04 Å, where Sc had 4 Se at 2.69 Å and 2 Te at 2.90 Å.", "These energies put the crystal 33 meV per atom above its competing phases of other formulas, so it is taken as level with them, which narrows the chemical potentials' range or fixes them."]}, "run_times": {"this_property": ["Our DFT code, r²SCAN single point, 2 runs (5 atoms): 7 s (72 k-points) and 12 s (320 k-points) on 4 vCPUs (AMD EPYC).", "Our DFT code, r²SCAN single point with band energies, 2 runs (5 atoms, 72 k-points): 8 s (bands at 28 k-points) and 10 s (bands at 78 k-points) on 4 vCPUs (AMD EPYC).", "Our DFT code, HSE06 single point with band energies (5 atoms, 135 k-points, bands at 6 k-points): 76 s on 16 vCPUs (AMD EPYC).", "Our DFT code, r²SCAN single point with band energies (5 atoms, 144 k-points, bands at 4 k-points): 7 s on 4 vCPUs (AMD EPYC).", "Our DFT code, r²SCAN DFPT Γ-point phonons, permittivity and Born charges with their ground state (5 atoms, 135 k-points, further k-points of its own for the field's response): 27 s on 16 vCPUs (AMD EPYC).", "pydefect, finite-size charge corrections, 13 runs: 2 to 4 s each on 4 vCPUs (AMD EPYC), summing to 35 s.", "Its runs, timed or not, include those on the perfect crystal, and any on an element, but not those behind its hull of competing phases."]}}